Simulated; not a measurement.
{"formula": "BaSr2GaO4F", "space_group": "I4/mcm", "property": "quasiparticle band gap", "method": {"name": "G₀W₀ from r²SCAN, without phonons or spin–orbit coupling, but for the values that name the coupling", "program": "dft", "known_error": "In our tests on 25 oxides such as SnO₂, CaO and LaAlO₃, G₀W₀ from r²SCAN missed 12 measured band gaps by 0.4 eV on average, either way, and lay 0.3 above 13 edges of absorption."}, "notes": ["For the gap with spin–orbit coupling, each band edge is moved as the coupling moves it in r²SCAN.", "Excitons absorb light below this gap: by some tens of meV in a covalent semiconductor, by up to several tenths of an eV in an oxide, and by 1 to 4 eV where molecular ions or separate groups, such as NO₂⁻ or VO₄³⁻, hold them.", "The DFT code gives the quasiparticle levels, and our own scripts extrapolate them in plane waves and k-points and interpolate them onto a denser mesh of k-points.", "Coordinates of k are in the reciprocal axes of the conventional cell."], "structure": {"cell": {"a": 6.904, "c": 11.427}, "sites": [["Ba", "4a", 0, 0, 0.25], ["Sr", "8h", 0.1676, 0.6676, 0], ["Ga", "4b", 0, 0.5, 0.25], ["O", "16l", 0.1432, 0.6432, 0.3577], ["F", "4c", 0, 0, 0]], "relaxed_in": "r²SCAN", "starting_structure": "a calculated one from the Materials Cloud three-dimensional crystals database, as copied in the data set Massive Atomic Diversity"}, "values": {"band_gap_eV": 6.57, "gap_type": "indirect", "valence_top_at": "zone-boundary point k = (0.5, 0.5, 0)", "conduction_bottom_at": "Γ", "least_direct_gap_eV": 6.72, "least_direct_gap_at": "Γ", "numerical_error_eV": 0.08, "quasiparticle_weight_at_valence_top": 0.77, "quasiparticle_weight_at_conduction_bottom": 0.84, "gap_between_the_same_states_in_r²SCAN_eV": 4.78, "gap_between_the_same_states_with_bare_exchange_eV": 14.3, "band_gap_with_spin_orbit_eV": 6.57, "least_direct_gap_with_spin_orbit_eV": 6.7}, "ground_state": {"method": "r²SCAN", "program": "dft", "energy_above_hull_meV_per_atom": 0, "band_gap_eV": 4.78, "magnetic_order": "none"}, "notes_on_the_results": {"notes": ["On 16 k-points, with the screening and the empty bands cut off at 100 eV, G₀W₀'s gap is an unconverged 6.14 eV. Extrapolating the mesh, from 8 and 16 points, changes that by −0.01 eV. Extrapolating the basis, by runs with harder PAW files and cutoffs of up to 260 eV on a coarser mesh, and by a remainder that is fitted to higher cutoffs in small cells, changes it by +0.43 eV. The numerical error is about ±0.08 eV, mostly from the basis.", "Spin–orbit coupling changes r²SCAN's gap by under 0.02 eV."]}, "run_times": {"this_property": ["G₀W₀@r²SCAN quasiparticle energies with their ground state, 5 runs (18 atoms): from 15 s (4 k-points, 692 bands, 100 eV screening cutoff) to 88 s (4 k-points, 1,393 bands, 165 eV screening cutoff) on 4 vCPUs (AMD EPYC), summing to 3.5 min.", "G₀W₀@r²SCAN quasiparticle energies with their ground state (18 atoms, 4 k-points, 2,674 bands, 260 eV screening cutoff): 72 s on 16 vCPUs (AMD EPYC).", "r²SCAN single point with band energies (18 atoms, 32 k-points, bands at 2 k-points): 8 s on 4 vCPUs (AMD EPYC).", "r²SCAN+SOC single point with band energies (18 atoms, 32 k-points, with a search for the band edges over many further k-points): 13 s on 16 vCPUs (AMD EPYC).", "Together these used 37 vCPU-minutes."]}}